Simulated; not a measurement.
{"formula": "SiO2", "space_group": "I-43m", "property": "piezoelectric response", "method": {"name": "r²SCAN, from the Berry phases and stresses of strained cells, the Born charges and the vibrations at Γ, at 0 K", "program": "dft", "known_error": "In our tests of r²SCAN on three crystals like wurtzite, d₃₃ was 2 to 20% from the measured one, and a soft crystal's coefficients, or those whose electrons' and atoms' parts largely cancel, can be much further off."}, "notes": ["The coefficients are the independent ones of one domain, in Voigt's notation, with x along a and y in the plane of a and b. e is for a held strain, and d for a free crystal. Both change sign in the inverted crystal.", "The remaining notes are on the crystal's structure and ground state.", "The gap in r²SCAN is typically 20 to 30% too narrow, by our tests."], "caution": "The crystal's structure or ground state is in some doubt; see the notes after the results.", "values": {"largest_longitudinal_e_C_per_m2": 0.11, "largest_longitudinal_d_pC_per_N": 2.8, "largest_shear_d_pC_per_N": 4.9, "size_of_hydrostatic_d_pC_per_N": 0.0, "largest_longitudinal_g_mV_m_per_N": 101, "largest_thickness_coupling_k2_percent": 1.0, "largest_shear_thickness_coupling_k2_percent": 1.7, "largest_clamped_film_e31f_C_per_m2": 0.1, "largest_harvesting_figure_GPa": 0.37, "e_C_per_m2": {"e14": 0.1}, "d_pC_per_N": {"d14": 4.9}, "elastic_constants_GPa": {"C11": 61.9, "C12": -1.2, "C44": 19.9}}, "structure": {"cell": {"a": 8.774}, "sites": [["Si", "12d", 0.25, 0.5, 0], ["O", "24g", 0.1452, 0.1452, 0.4597]], "relaxed_in": "r²SCAN", "starting_structure": "a calculated one from the Materials Project"}, "ground_state": {"method": "r²SCAN", "program": "dft", "energy_above_hull_meV_per_atom": 16, "magnetic_order": "none"}, "notes_on_the_results": {"notes": ["The longitudinal e is largest in size along [111], at +0.11 C/m². Of that, −0.14 comes from the electrons with the atoms held, and +0.25 from the atoms' shifts, to which the vibration at 1093 cm⁻¹ (76% O and 24% Si, by kinetic energy) gives +0.26.", "A plate's most nearly longitudinal thickness vibration has a coupling k² of up to 1.0%, with the plate's normal along [111]. Along it, the static permittivity with the cell held is 3.1, and the stiffness against stretching is 46 GPa. A shear thickness vibration's k² is up to 1.7%, with the normal along [110]. Its motion is along (x, y, z) = (0.00, 0.00, 1.00), with an e of 0.10 C/m² in size and a stiffness at zero field of 19.9 GPa. The static permittivity along that normal is 3.1.", "In a film that its substrate holds in the plane, the transverse coefficient e₃₁,f, which is the charge on its faces for a stretch in the plane, is up to 0.10 C/m² in size, with the film's normal along (x, y, z) = (0.28, 0.28, 0.92). With that normal, e₃₁,f is −0.10 C/m² for a stretch along (x, y, z) = (0.71, −0.71, 0.00), against +0.04 for one across that. Of the −0.10, +0.12 comes from the electrons with the atoms held, and −0.22 from the atoms' shifts, to which the vibration at 1093 cm⁻¹ (76% O and 24% Si, by kinetic energy) gives −0.24. The harvesting figure e₃₁,f²/ε is up to 0.37 GPa, with the normal along (x, y, z) = (0.28, 0.28, 0.92), where the film's relative permittivity is 3.1.", "In size, the largest longitudinal d is 2.8 pC/N, along [111]. The largest voltage coefficient g of a plate with electrodes on its faces, which is d over the free crystal's permittivity, both along its normal, is 101 mV m/N, along [111]. The largest shear coefficient of any cut is 4.9 pC/N in size, with the field along [001], and the shear in the plane normal to the field. The crystal isn't polar, so an equal pressure on all sides gives no polarisation.", "The remaining notes are on the crystal's structure and ground state.", "The crystal lies 16 meV per atom above another structure of this formula, a measured one (COD 9005017) in space group P3_221."]}, "run_times": {"this_property": ["r²SCAN DFPT Γ-point phonons, permittivity and Born charges with their ground state (18 atoms, 3×3×3 k-mesh, further k-points of its own for the field's response): 17 s on 16 vCPUs (Intel Xeon).", "r²SCAN single point with Berry-phase polarisation, 3 runs (18 atoms, 4×4×4 k-mesh): 15 to 28 s each on 4 vCPUs (Intel Xeon), summing to 67 s.", "Together these used 9.0 vCPU-minutes."]}}